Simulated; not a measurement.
{"property": "capture of carriers at a defect's level", "host": "diamond", "formula": "C", "space_group": "Fd-3m", "defect": "Sn on a site of C next to a vacancy of C", "symbol": "Sn_C–v_C", "level": "(+1/0)", "series": ["Capture at the levels of Sn_C–v_C in diamond", "Capture at the (+1/0) level of Sn_C in diamond, alone and with a neighbouring defect", "Capture at the (+1/0) level of v_C in diamond, alone and with a neighbouring defect"], "method": "Every value is calculated by DFT, and not measured, in our plane-wave PAW DFT code. Each is under its method's name: the screened hybrid HSE06; DD-r²SCAN, which is r²SCAN with a share of 1/ε∞ = 0.173 of unscreened exact exchange; the middle-range hybrid HISS; or plain r²SCAN, whose gap is too narrow. The cell has 216 sites, on r²SCAN's lattice, with a shifted 2×2×2 k-mesh and smooth cutoffs centred on 390 eV (HSE06, DD-r²SCAN, HISS and r²SCAN). Each charge's start came from a search of many sites, shapes and spins in r²SCAN and HSE06, on an earlier build. HSE06 relaxed those starts. To find two states that a downhill path joins, one charge's structure is then given the other charge and relaxed. Each method relaxed both states at those spins, and followed each along the line through the minima, with closed shells kept unpolarised. Lower electronic states were searched for at both minima's structures, and not at the other points. The points take a looser SCF tolerance than the default, which moved a test's energy by under 0.2 meV. Where the carrier leaves its orbital on the defect, the difference of the two curves is extended as a straight line. Levels have Kumagai and Oba's correction (Phys. Rev. B 89, 195205), and count from that method's own band edges. Cross-sections follow Alkauskas, Yan and Van de Walle (Phys. Rev. B 90, 075202), on each method's anharmonic curves. All take HSE06's electron–phonon coupling with the bands within 26 meV of the edge, uncorrected for the cell's charge, and a point charge's Sommerfeld factor at HSE06's harmonic mean mass. That analysis is by our own code. There is no spin–orbit coupling, dispersion term, vibrational entropy or narrowing of the gap by vibrations.", "lab_check": {"result": "This kind missed most of the marks that were set before it was compared with measurements. Only its levels passed. The figures are HSE06's, mostly for Si, Ge and GaN, and no gate oxide or silicon nitride was checked.", "levels": "Passed in HSE06 and DD-r²SCAN, and missed in the other two. 55 of 57 were found, and missed by 0.13 eV on average (10% of the gap), and by up to 0.67. DD-r²SCAN's missed by 0.13, HISS's by 0.18 and r²SCAN's by 0.28. Differences within a host missed by 0.14 eV, which is 90% of their mean size, though those over 0.2 eV had the right sign in 93% of pairs. The only three in oxides (Ga₂O₃ and ZnO) were all about 0.4 eV too shallow (34 to 71% of their depth). HSE06's gaps of GaN and AlN are 8% too narrow, and the other hybrids' 5 to 16% too wide. Oxides' gaps may be further off.", "relaxation_energies": "Missed. 20 were too large by 0.17 eV on average (53% of the measured mean), as an offset and not a factor, and the other hybrids' were larger still. In GaN about 0.07 eV of that comes from how the measured ones are defined. Changes within a host were good to 28%, and those over 0.1 eV had the right sign in 96% of pairs. Ten phonon energies were 37% too low, largely as they leave out the ions beyond the cell.", "light": "Missed. All 16 energies were too low, by 0.45 eV on average (17%; DD-r²SCAN's missed by 12% and HISS's by 11%) and by up to 1.3 in ZnO, though changes over 0.2 eV within a host all had the right sign. Ten widths in GaN were within 11% on average, but their order was unreliable.", "cross_sections": "Missed badly. 30 of 44 got a value. The 16 that release under three times their relaxation energy were off by a median factor of 10, and by up to 10⁵. The other 14 were off by a median factor of about 6,000, and by up to 10¹⁰ or more, nearly all too low, as were all 7 at attractive centres.", "barriers": "Missed. The cross-sections' own had a value for only 11, which missed by 0.02 eV on average, or as much as their size. Of the 16 classical barriers on the curves, 8 were under 0.1 eV, and the rest were 0.12 to 2.3 eV. So a high barrier or a small cross-section here doesn't show that the real capture is slow."}, "known_error": "A random sample, of 69 levels of 25 defects, was repeated in HSE06 in a cell about twice as large, at one k-point. In gaps over 2 eV the levels moved by 0.3% of the gap on average, the relaxation energies by 1.5% of their mean and the barriers by 5% of theirs. In narrower gaps those were 1.3%, 7% and 27%, the last mostly in a few cases. Cross-sections typically moved under twofold, but at worst by over 10⁵ (in Ge). By the later, fuller set of those repeats, about one in nine distances between the minima, and one in seven Huang–Rhys factors, moved by 10% or more. Searching 26 crossings in all coordinates changed their barriers by about 20% of their mean, and lowered 5 by over 0.1 eV. In a small cell, VASP's HSE06 repeated 172 sums of the two relaxation energies to 0.3% of their mean in the wider gaps, and to 0.5% in the narrower. In one more it ended in another electronic state, and was 55% higher. A barrier that rests on an extended curve is rough. Searching 61 defects again, with three times the random moves, found a lower state at 7 of their 183 stable charges (4%).", "definitions": "Q is the mass-weighted distance along the straight line from the higher charge's minimum (x = 0) to the lower's (x = 1). A charge's relaxation energy is its energy at the other's structure above its own minimum. Its phonon energy is from the cell's curvature along Q about that minimum, and its Huang–Rhys factor counts the phonons in its relaxation. A barrier on the curves is the least classical energy at which the two states meet, with the carrier at its band's edge. Tunnelling or a crossing off the line can make a real activation energy far lower, and a repulsive centre's field adds to it. Marcus's is (released − λ)²/4λ, for the mean relaxation energy λ, where the two are within twofold. A capture is inverted if it releases more than the final charge's relaxation energy. Light's energies are vertical ones, between the level and that band's edge. They're given where they lie in the gap and both charges keep the carrier on the defect, and don't show that it glows. A width is at half height, for a Gaussian. It takes one vibration along the line for all those in the cell, and so is narrower than they would give wherever soft and stiff ones both take part. A cross-section is for direct capture by many phonons alone, into one final structure, and is the coefficient over √(3kT/m), with the density-of-states mass. It leaves out capture through excited or hydrogen-like states, other vibrations, Auger capture and light, so a real one can be far larger. The carrier is taken to be in its band, though many oxides trap holes by themselves. A host's atom between the sites, with an empty site beside it, has sometimes just swung aside by about 1 Å, with its bonds whole. A small v is a vacancy.", "band_gap_eV": {"HSE06": 5.29, "DD-r²SCAN": 5.59, "HISS": 6.02, "r²SCAN": 4.36}, "level_above_valence_band_eV": {"HSE06": 0.65, "DD-r²SCAN": 0.71, "HISS": 0.69, "r²SCAN": 0.44}, "distance_between_the_minima_u½Å": {"HSE06": 0.17, "DD-r²SCAN": 0.17, "HISS": 0.17, "r²SCAN": 0.11}, "longest_move_of_an_atom_Å": {"HSE06": 0.01, "DD-r²SCAN": 0.01, "HISS": 0.01, "r²SCAN": 0.01}, "states": [{"charge": 1, "net_spin_μB": 1, "structure_in_HSE06": "One Sn lies about midway between a 4-fold site of C and a 4-fold site of C, both empty, with 12 C at 2.09 to 2.69 Å. Only an atom's twelve nearest neighbours are counted, and others may be as near as the last.", "relaxation_is_a_rough_one_from_an_extended_curve_in": "r²SCAN", "relaxation_energy_eV": {"HSE06": 0.05, "DD-r²SCAN": 0.05, "HISS": 0.05, "r²SCAN": 0.03}, "phonon_energy_meV": {"HSE06": 115, "DD-r²SCAN": 117, "HISS": 119, "r²SCAN": 134}, "Huang_Rhys_factor": {"HSE06": 0.41, "DD-r²SCAN": 0.41, "HISS": 0.43, "r²SCAN": 0.19}}, {"charge": 0, "net_spin_μB": 2, "structure_in_HSE06": "One Sn lies about midway between a 4-fold site of C and a 4-fold site of C, both empty, with 12 C at 2.09 to 2.70 Å. Only an atom's twelve nearest neighbours are counted, and others may be as near as the last.", "relaxation_energy_eV": {"HSE06": 0.05, "DD-r²SCAN": 0.05, "HISS": 0.05, "r²SCAN": 0.03}, "phonon_energy_meV": {"HSE06": 117, "DD-r²SCAN": 119, "HISS": 121, "r²SCAN": 135}, "Huang_Rhys_factor": {"HSE06": 0.41, "DD-r²SCAN": 0.41, "HISS": 0.43, "r²SCAN": 0.19}}], "electron_capture": {"reaction": "Sn_C–v_C(+1) + e⁻ → Sn_C–v_C(0)", "centre": "attractive", "energy_released_eV": {"HSE06": 4.64, "DD-r²SCAN": 4.87, "HISS": 5.33, "r²SCAN": 3.91}, "barrier_on_the_curves_eV": {"HSE06": "over 2.5", "DD-r²SCAN": "over 2.5", "HISS": "over 2.5", "r²SCAN": "over 2.5"}, "Marcus's_barrier_eV": {"HSE06": "over 2.5", "DD-r²SCAN": "over 2.5", "HISS": "over 2.5", "r²SCAN": "over 2.5"}, "emitted_light_eV": {"HSE06": 4.59, "DD-r²SCAN": 4.82, "HISS": 5.28, "r²SCAN": 3.89}, "its_width_at_0_K_eV": {"HSE06": 0.18, "DD-r²SCAN": 0.18, "HISS": 0.19, "r²SCAN": 0.14}, "absorbed_light_that_frees_the_carrier_eV": {"HSE06": 4.69, "DD-r²SCAN": 4.92, "HISS": 5.38}, "doubts_on_the_cross_section": "In HSE06 the capture releases over three times its relaxation energy, where one vibration gives far too little, and other routes usually take over. An attractive centre often captures much faster through its hydrogen-like states.", "direct_multiphonon_cross_section_at_300_K_cm²": {"HSE06": "under 1e-24", "DD-r²SCAN": "under 1e-24", "HISS": "under 1e-24", "r²SCAN": "under 1e-24"}, "in_HSE06": {"coupling_eV_per_u½Å": 0.022, "coupling_taken_at": "Sn_C–v_C(0)", "Sommerfeld_factor_at_300_K": 17.0}}, "hole_capture": {"reaction": "Sn_C–v_C(0) + h⁺ → Sn_C–v_C(+1)", "centre": "neutral", "energy_released_eV": {"HSE06": 0.65, "DD-r²SCAN": 0.71, "HISS": 0.69, "r²SCAN": 0.44}, "barrier_rests_on_an_extended_curve_in": "HSE06, DD-r²SCAN, HISS and r²SCAN", "Marcus's_barrier_eV": {"HSE06": 1.92, "DD-r²SCAN": 2.28, "HISS": 1.95, "r²SCAN": 1.69}, "emitted_light_eV": {"HSE06": 0.61, "DD-r²SCAN": 0.67, "HISS": 0.63}, "its_width_at_0_K_eV": {"HSE06": 0.17, "DD-r²SCAN": 0.18, "HISS": 0.18}, "absorbed_light_that_frees_the_carrier_eV": {"HSE06": 0.7, "DD-r²SCAN": 0.76, "HISS": 0.74, "r²SCAN": 0.47}, "doubts_on_the_cross_section": "In HSE06 the capture releases over three times its relaxation energy, where one vibration gives far too little, and other routes usually take over.", "direct_multiphonon_cross_section_at_300_K_cm²": {"HSE06": 7.6e-19, "DD-r²SCAN": 2.7e-19, "HISS": 6.8e-19, "r²SCAN": 1.2e-17}, "its_range_among_the_hybrids_in_decades": 0.4, "in_HSE06": {"coupling_eV_per_u½Å": 0.054, "coupling_taken_at": "Sn_C–v_C(+1)", "Sommerfeld_factor_at_300_K": 1.0, "coefficient_at_300_K_cm³_per_s": 1.1e-11, "cross_section_cm²": {"150 K": 1e-18, "450 K": 7.3e-19}, "its_activation_energy_near_300_K_eV": -0.01}}, "agreement_between_methods": {"the_level_lies": {"in the gap's lower half": "HSE06, DD-r²SCAN, HISS and r²SCAN"}, "the_lower_barrier_on_the_curves_is": {"the hole's": "HSE06, HISS and r²SCAN", "neither, within 0.05 eV or both too high": "DD-r²SCAN"}, "the_electron's_capture_is": {"inverted": "HSE06, DD-r²SCAN, HISS and r²SCAN"}, "the_hole's_capture_is": {"inverted": "HSE06, DD-r²SCAN, HISS and r²SCAN"}, "range_of_λ_among_the_hybrids_as_percent_of_its_mean": 8}, "atoms_in_HSE06": {"orbital_that_takes_the_carrier": "By Löwdin's projections at x = 0.5 and one k-point, which can make like atoms differ, it has 21% on C3 (mostly p), 21% on C4 (mostly p), 6% on C1 (mostly p) and 6% on C2 (mostly p), and 9% on the half of the atoms that is furthest from the defect.", "bonds_and_near_distances_that_change_most_Å_from_+1_to_0": ["C11–C6 1.533 → 1.520", "C12–C5 1.533 → 1.520", "C8–C13 1.533 → 1.520", "C14–C7 1.533 → 1.520", "C9–C15 1.560 → 1.549", "C10–C16 1.560 → 1.549"], "columns": "atom | place at x = 0, in Å from the defect's middle | move to x = 1, in Å | moments at x = 0 and 1, in μB", "nearest_atoms": ["Sn1 | 0.00 0.00 0.00 | 0.00 0.00 0.00 | 0.06 0.13", "C1 | -1.43 -0.59 -1.41 | 0.01 0.00 0.00 | 0.14 0.19", "C2 | 1.43 0.59 1.41 | -0.01 0.00 0.00 | 0.14 0.19", "C3 | -1.43 1.43 0.59 | 0.01 -0.01 0.00 | 0.01 0.19", "C4 | 1.43 -1.43 -0.59 | -0.01 0.01 0.00 | 0.01 0.19", "C5 | -0.44 2.27 1.38 | -0.01 0.01 0.01 | 0.00 0.01", "C6 | 0.44 -2.27 -1.38 | 0.01 -0.01 -0.01 | 0.00 0.01", "C7 | -2.27 0.44 1.38 | -0.01 0.01 0.01 | 0.00 0.01", "C8 | 2.27 -0.44 -1.38 | 0.01 -0.01 -0.01 | 0.00 0.01", "C9 | 2.21 -2.21 0.43 | 0.00 0.00 -0.01 | 0.00 0.01", "C10 | -2.21 2.21 -0.43 | 0.00 0.00 0.01 | 0.00 0.01", "C11 | 1.34 -3.15 -2.25 | 0.00 0.00 0.00 | 0.00 0.01", "C12 | -1.34 3.15 2.25 | 0.00 0.00 0.00 | 0.00 0.01", "C13 | 3.15 -1.34 -2.26 | 0.00 0.00 0.00 | 0.00 0.01", "C14 | -3.15 1.34 2.26 | 0.00 0.00 0.00 | 0.00 0.01", "C15 | 3.12 -3.12 -0.46 | 0.00 0.00 0.00 | 0.00 0.01", "C16 | -3.12 3.12 0.46 | 0.00 0.00 0.00 | 0.00 0.01"]}, "curves_in_HSE06": {"columns": "x | Q in u½Å | the cell's energy in eV above its own minimum, of Sn_C–v_C(+1) | of Sn_C–v_C(0). Brackets mark a point that the curve leaves out, as one charge's electrons are changing their state there or before it, and a dash one that wasn't obtained.", "points": ["-7.64 | -1.31 | 2.592 | 3.372", "-5.56 | -0.95 | 1.394 | 1.976", "-3.60 | -0.62 | 0.595 | 0.990", "-1.72 | -0.30 | 0.137 | 0.351", "0.00 | 0.00 | 0.000 | 0.048", "0.50 | 0.09 | 0.012 | 0.012", "1.00 | 0.17 | 0.047 | 0.000", "2.70 | 0.46 | (0.220) | 0.143", "4.48 | 0.77 | – | 0.605", "6.27 | 1.08 | – | 1.405", "8.13 | 1.40 | – | 2.606"]}, "host_crystal": {"primitive_cell_Å": ["0.0000 1.7799 -1.7799", "-1.7799 -1.7799 0.0000", "0.0000 1.7799 1.7799"], "supercell_matrix": [[-3, 0, 3], [-3, 0, -3], [-3, -6, -3]], "nearest_image_Å": 10.7, "means_over_directions_in_r²SCAN": {"optical_permittivity": 5.78, "static_permittivity": 5.78}, "masses_of_one_band_and_valley_in_HSE06": {"electron": {"density_of_states": 0.48, "harmonic_mean": 0.37}, "hole": {"density_of_states": 0.61, "harmonic_mean": 0.33}}}, "run_times": ["HSE06 relaxation and search for lower electronic states in our DFT code, 3 runs (215 atoms): 23 to 45 s each on one H100.", "HSE06 in our DFT code: both charges' relaxations, the points of both curves, and the searches for lower electronic states (215 atoms): 213 s on one H100.", "HSE06 relaxation of the perfect supercell, and band edges in the primitive cell, in our DFT code (216 atoms): 9 s on one H200.", "HSE06 electron–phonon couplings with the band edges in our DFT code (215 atoms): 146 s on one H100.", "DD-r²SCAN in our DFT code: both charges' relaxations, the points of both curves, and the searches for lower electronic states (215 atoms): 276 s on one H100.", "DD-r²SCAN relaxation of the perfect supercell, and band edges in the primitive cell, in our DFT code (216 atoms): 15 s on one H200.", "HISS in our DFT code: both charges' relaxations, the points of both curves, and the searches for lower electronic states (215 atoms): 280 s on one H100.", "HISS relaxation of the perfect supercell, and band edges in the primitive cell, in our DFT code (216 atoms): 27 s on one H200.", "r²SCAN in our DFT code: both charges' relaxations, the points of both curves, and the searches for lower electronic states (215 atoms): 1,017 s on 32 vCPUs (AMD EPYC 9755).", "r²SCAN relaxation of the perfect supercell, and band edges in the primitive cell, in our DFT code (216 atoms): 27 s on 32 vCPUs (Intel Xeon)."]}